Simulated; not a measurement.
{"formula": "Ca3WO6", "space_group": "P2_1/c", "property": "relaxed structure and ground state", "method": {"name": "vdW-DF2", "program": "VASP 6.6.1", "in_general": "The crystal is relaxed with density functional theory in VASP, a plane-wave PAW code, using vdW-DF2, a nonlocal van der Waals functional, with spin. DFT starts from a learned potential's guess (PET-MAD or PET-OMat) where that lies near the starting structure, and from the starting structure too where the guess goes far. A few collinear magnetic orders are tried wherever a moment survives, and the relaxation keeps the starting symmetry unless such an order lowers it. All this is at 0 K, for perfectly ordered crystals, without zero-point energy, spin–orbit coupling or a Hubbard U. VASP gives the energies, forces and stresses, and our own optimiser moves the atoms and the cell, with the stress corrected for the finite cutoff."}, "values": {"volume_Å3_per_atom": 13.6, "density_g_per_cm3": 4.88, "formation_energy_eV_per_atom": -3.208, "band_gap_eV": 3.04, "least_direct_gap_eV": 3.25, "magnetic_order": "none"}, "structure": {"cell": {"a": 5.635, "b": 5.915, "c": 9.895, "beta": 124.43}, "sites": [["Ca", "2a", 0, 0, 0], ["Ca", "4e", 0.2277, 0.0568, 0.743], ["W", "2d", 0.5, 0, 0.5], ["O", "4e", 0.1646, 0.1754, 0.4491], ["O", "4e", 0.2604, 0.7239, 0.4271], ["O", "4e", 0.3924, 0.056, 0.2753]], "relaxed_in": "vdW-DF2", "starting_structure": "a measured one from the Crystallography Open Database", "before_relaxation": {"space_group": "P2_1/c", "cell": {"a": 5.552, "b": 5.81, "c": 9.728, "beta": 124.61}, "sites": [["Ca", "2a", 0, 0, 0], ["Ca", "4e", 0.2294, 0.0569, 0.7442], ["W", "2d", 0.5, 0, 0.5], ["O", "4e", 0.1676, 0.1755, 0.4505], ["O", "4e", 0.2641, 0.7248, 0.4306], ["O", "4e", 0.387, 0.0526, 0.2746]]}}, "measured": ["Measured at an unlisted temperature: a = 5.552 Å, b = 5.810 Å, c = 9.728 Å and β = 124.61° (Day et al., Journal of Solid State Chemistry, 2011; COD 1563081). The relaxed volume is 5.3% larger. In the measured cell, the relaxed fractional coordinates put every atom within 0.04 Å of its measured place."], "notes_on_the_results": {"notes": ["Relaxed Ca₃WO₆: space group P2_1/c, 20 atoms in the primitive cell, 13.60 Å³ per atom, 4.88 g/cm³", "Neighbours: Ca1 has 6 O (2 at 2.31 and 4 at 2.37 Å) [CaO₆ octahedron, angles 85 to 95°]. Ca2 has 8 O at 2.35 to 3.05 Å [1 more O at 3.46 Å]. W has 6 O (2 at 1.96, 2 at 1.97 and 2 at 1.98 Å) [WO₆ octahedron]. O1 has 1 W at 1.96 Å and 4 Ca (2 at 2.31 to 2.37 and 2 at 2.76 to 2.81 Å). O2 has 1 W at 1.98 Å and 4 Ca (3 at 2.37 to 2.62 and 1 at 3.05 Å). O3 has 1 W at 1.97 Å and 3 Ca (1 at 2.35, 1 at 2.37 and 1 at 2.42 Å). The shortest Ca–Ca distance is 3.29 Å and Ca–W 3.36 Å.", "Formation energy: −3.208 eV per atom, from fcc Ca (space group Fm-3m), bcc W (space group Im-3m) and O₂ molecules.", "Magnetism: no moments survive from a start with parallel spins.", "Band gap (vdW-DF2): 3.04 eV, indirect, from the zone-boundary point k = (0.5, 0, 0) to Γ. The least direct gap is 3.25 eV, at Γ. Here k is in the reciprocal axes of the conventional cell."]}, "run_times": {"this_calculation": ["VASP, vdW-DF2 single point, 2 runs (20 atoms): 2.7 min (72 k-points) and 2.7 min (24 k-points, spin-polarised, light settings) on 32 vCPUs.", "The learned potential PET-OMat, finite-difference Hessian to precondition DFT's relaxation (20 atoms): 9 s on 4 vCPUs (Intel Xeon).", "VASP, vdW-DF2 relaxation (20 atoms, 24 k-points, 5 steps): 4.9 min on 32 vCPUs (AMD EPYC).", "VASP, vdW-DF2 single point with band energies (20 atoms, 36 k-points, bands at 148 k-points): 5.1 min on 32 vCPUs (AMD EPYC).", "Together these used 8.2 vCPU-hours."]}}